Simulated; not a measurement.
{"formula": "Na3Bi2ScTe6", "space_group": "C2/m", "property": "Bader charges", "method": {"name": "r²SCAN+rVV10, with Bader's analysis of the density", "program": "our DFT code", "known_error": "In our tests on over 100 crystals, our DFT code's and VASP's mean charges of an element differed by 0.01 e in the median, and by about 0.3 e at most, in perchlorates, where our DFT code's match a calculation with all the electrons."}, "notes": ["A Bader charge is not an oxidation state: in a salt it's usually smaller, and in an alloy it also counts how the atoms share the space.", "Our own script averages the atoms' charges, and gives any maximum of the density on a bond between two like atoms of a non-metal or metalloid to those atoms.", "The values leave out spin–orbit coupling.", "The remaining notes are on the crystal's structure and ground state.", "Without spin–orbit coupling, the gap in r²SCAN+rVV10 of a compound of Pb, Bi or Po can be far wider than the real one, as it is in PbTe and Bi₂Te₃.", "With spin–orbit coupling a gap in r²SCAN+rVV10 is usually too narrow, so it needn't be nearer the real one than the gap without."], "values": {"mean_charges_e": {"Na": 0.85, "Bi": 0.89, "Sc": 1.73, "Te": -1.01}, "mean_basin_volumes_Å3": {"Na": 10.3, "Bi": 25.9, "Sc": 12.2, "Te": 46.3}}, "structure": {"cell": {"a": 7.608, "b": 13.184, "c": 7.854, "beta": 108.87}, "sites": [["Na", "2a", 0, 0, 0], ["Na", "4g", 0, 0.3228, 0], ["Bi", "4h", 0, 0.1649, 0.5], ["Sc", "2d", 0, 0.5, 0.5], ["Te", "4i", 0.2619, 0, 0.7353], ["Te", "8j", 0.2355, 0.3414, 0.732]], "relaxed_in": "r²SCAN+rVV10", "starting_structure": "a calculated one from the Alexandria database"}, "ground_state": {"method": "r²SCAN+rVV10", "program": "our DFT code", "energy_above_hull_meV_per_atom": 6, "magnetic_order": "none"}, "run_times": {"this_property": ["Our DFT code, r²SCAN+rVV10 single point with Bader charges (12 atoms, 108 k-points): 11 s on 16 vCPUs (Intel Xeon)."]}}